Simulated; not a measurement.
{"formula": "RbPdPSe4", "space_group": "I4/mcm", "property": "band gap", "method": {"name": "HSE06, without phonons or spin–orbit coupling, but for the values that name the coupling", "program": "dft", "known_error": "In our tests on nine compounds of Pd, Pt or Ir without moments, none an oxide, fluoride or chloride, HSE06 missed the measured gap by 0.3 eV on average, either way."}, "notes": ["Coordinates of k are in the reciprocal axes of the conventional cell."], "structure": {"cell": {"a": 8.287, "c": 13.021}, "sites": [["Rb", "4a", 0, 0, 0.25], ["Pd", "4d", 0, 0.5, 0], ["P", "4b", 0, 0.5, 0.25], ["Se", "16l", 0.1421, 0.6421, 0.1377]], "relaxed_in": "r²SCAN+rVV10", "starting_structure": "a calculated one, made by putting other elements into a structure from the Materials Project or the Crystallography Open Database and relaxing it with the learned potential PET-OMat"}, "values": {"band_gap_eV": 2.15, "gap_type": "indirect", "valence_top_at": "zone-boundary point k = (0, 0, 1)", "conduction_bottom_at": "zone-boundary point k = (0.5, 0.5, 0)", "least_direct_gap_eV": 2.39, "least_direct_gap_at": "zone-boundary point k = (0.5, 0.5, 0)", "band_gap_with_spin_orbit_eV": 2.14}, "ground_state": {"method": "r²SCAN+rVV10", "program": "dft", "energy_above_hull_meV_per_atom": 15, "band_gap_eV": 1.34, "magnetic_order": "none"}, "notes_on_the_results": {"notes": ["The gap with spin–orbit coupling is HSE06's, less the 0.01 eV that the coupling takes from the gap in r²SCAN on this structure."]}, "run_times": {"this_property": ["HSE06 single point with band energies (14 atoms, 32 k-points, bands at 2 k-points): 49 s on 16 vCPUs (Intel Xeon).", "r²SCAN single point, 2 runs (14 atoms): 15 s (5×5×5 k-mesh) and 17 s (3×3×3 k-mesh) on 4 vCPUs.", "r²SCAN single point with band energies (14 atoms, 3×3×3 k-mesh, bands at 37 k-points): 19 s on 16 vCPUs (Intel Xeon).", "r²SCAN single point with band energies, 2 runs (14 atoms, 3×3×3 k-mesh): 23 s (bands at 6 k-points) and 36 s (bands at 21 k-points) on 4 vCPUs (Intel Xeon).", "r²SCAN+SOC single point with band energies (14 atoms, 3×3×3 k-mesh, with a search for the band edges over many further k-points): 17 s on 16 vCPUs (Intel Xeon).", "Together these used 29 vCPU-minutes.", "Of these, the runs added for a study of the band edges with spin–orbit coupling (methods run: r²SCAN, r²SCAN+SOC) used 16 vCPU-minutes.", "A calculation may also rest on runs that weren't added for it."]}}